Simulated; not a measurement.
{"formula": "TbCoC", "space_group": "P4_2/mmc", "property": "magnetic moments under pressure", "method": {"name": "r²SCAN, from cells of slightly less and more volume with the shape and atoms relaxed, at 0 K", "program": "our DFT code", "known_error": "In our tests of r²SCAN on three strongly magnetic metals, the net moment's fall with pressure was within 12% of the measured one in two of them, but three times too small in YFe₂, and in 29 crystals whose d ln m/d ln V was 1 or more, another meta-GGA found no magnetic order in half, and typically differed by a factor of two in the rest; none of those tests used our PAW files with 4f in the core."}, "notes": ["The remaining notes are on the crystal's structure and ground state.", "Tb is calculated as trivalent, with its 4f electrons held in the core, so their moment and levels are left out. Its PAW file is pslibrary's, regenerated with an added f projector that was set by agreement with VASP.", "r²SCAN can give a metal moments that are too large, or that the real one lacks, and can choose the wrong order."], "values": {"log_moment_slope_with_log_volume": 1.27, "hydrostatic_bulk_modulus_GPa": 135}, "structure": {"cell": {"a": 3.634, "c": 6.982}, "sites": [["Tb", "2e", 0, 0, 0.25], ["Co", "2b", 0.5, 0.5, 0], ["C", "2c", 0, 0.5, 0]], "relaxed_in": "r²SCAN", "starting_structure": "a calculated one from the Materials Project"}, "ground_state": {"method": "r²SCAN", "program": "our DFT code", "energy_above_hull_meV_per_atom": 0, "magnetic_order_without_4f_moments": "antiferromagnetic"}, "notes_on_the_results": {"notes": ["With 2% less and more volume (steps of 0.02 in ln V), and the shape and atoms relaxed, in the same magnetic order, the pressure changes by +2.81 and −2.60 GPa, which is a bulk modulus of 135 GPa. Each 1% of volume changes a by 0.28% and c by 0.44%.", "The integral of the spin density's size, which is 0.59 μB per atom, changes by −2.59% when squeezed and by +2.50% when stretched, so d ln m/d ln V is 1.27."]}, "run_times": {"this_property": ["Our DFT code, r²SCAN relaxation in a fixed cell, 5 runs (24 atoms, 245 k-points, spin-polarised): from 27 s (1 step) to 61 s (3 steps) on 16 vCPUs (AMD EPYC), summing to 3.7 min."]}}